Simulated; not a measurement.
{"material": "In₂Se₃-tet on GaSe", "family": "stacked monolayers of unlike semiconductors", "design": {"first": "GaSe", "second": "In2Se3-tet"}, "what": "The band offsets of one monolayer on another. The barrier for an electron is the second sheet's conduction edge less the first's, and for a hole the first's valence edge less the second's. Where a sheet's two faces are of different elements, the one named last faces the other sheet. A polar sheet's free structure may be given either way up. No sheet's stability was tested. Structures are Cartesian, in Å.", "method": "Each free sheet is relaxed in r²SCAN+rVV10 within its structure type, after a rough relaxation in PBEsol. Its band edges against the vacuum are HSE06's, with r²SCAN's shift by spin–orbit coupling. A slightly strained common cell, relaxed in r²SCAN+rVV10, adds the dipole that joining makes. It stands for a twisted or incommensurate stack, on which the spacing and binding depend. The sheets' mixing of states and screening of each other are left out, as are excitons, and an alloy is one ordered cell. All is in VASP, without spin polarisation.", "check_against_measurements": {"summary": "No barrier for electrons was scored against a measurement in this family. Five between dichalcogenides of Mo, W or Pt were missed by 0.07 eV on average (Baranowski 2017, Li 2021, Catanzaro 2023, Zhao 2024, Zhang 2025). The one that was found for another sheet, from MoS₂ into BN, is converted from two measurements for holes that disagree (Xing 2020, Huberich 2026), and the calculation is 1.3 eV under their mean. The barrier for holes failed its check, mostly through doubtful measurements that it missed by up to 2.8 eV, as from WSe₂ into SnS₂ (Zribi 2019). It was 0.4 to 0.5 eV too small into BN from three dichalcogenides (Ulstrup 2019, Sushko 2020, Magorrian 2022), and 0.4 too large from MoSe₂ into PbI₂ (Xiao 2020). From WS₂ into GaS it is 0.97 eV, against 0.58 for stoichiometric GaS and 0.92 for a sulphur-poor film (Lu 2021). The least change below is a guess from those misses. No binding energy was checked.", "properties": {"barrier for electrons": {"bar": "unchecked", "least_change_taken_as_resolved": "0.6 eV"}}, "failed": {"barrier for holes": "an error in a change of 1.12 eV, against a bar of 0.35 and 1.07 for predicting no change, mostly through three doubtful measurements among nine"}}, "first": {"name": "GaSe", "formula": "GaSe", "structure_type": "like GaSe, with pairs of bonded cations", "edges_against_the_facing_vacuum_eV": {"r2SCAN": {"valence": -6.069, "conduction": -3.491}, "HSE06": {"valence": -6.356, "conduction": -3.353}, "HSE06_with_spin_orbit_shift": {"valence": -6.333, "conduction": -3.35}}, "edges_in_this_cell's_zone": ["0.28 Å⁻¹ from Γ", "Γ"], "gap_eV": 2.983, "least_direct_gap_eV": 3.05, "vacuum_rise_from_far_to_facing_side_eV": 0.0, "before_relaxing": {"symbols": ["Se", "Ga", "Ga", "Se"], "cell": [[3.7268, 0.0, 0.0], [-1.8634, 3.227503, 0.0], [0.0, 0.0, 18.655148]], "positions": [[0.0, 2.151669, 7.0], [0.0, 0.0, 8.107574], [0.0, 0.0, 10.547574], [0.0, 2.151669, 11.655148]]}, "relaxed": {"symbols": ["Se", "Ga", "Ga", "Se"], "cell": [[3.751026, 0.0, 0.0], [-1.875513, 3.248484, 0.0], [0.0, 0.0, 18.760122]], "positions": [[-0.0, 2.165656, 7.0], [-0.0, 0.0, 8.164081], [-0.0, 0.0, 10.596041], [-0.0, 2.165656, 11.760122]]}}, "second": {"name": "In2Se3-tet", "formula": "In2Se3", "structure_type": "the polar α form, whose octahedral In is nearer the other sheet for oct, and whose tetrahedral In for tet", "edges_against_the_facing_vacuum_eV": {"r2SCAN": {"valence": -5.31, "conduction": -4.104}, "HSE06": {"valence": -5.556, "conduction": -3.999}, "HSE06_with_spin_orbit_shift": {"valence": -5.501, "conduction": -3.997}}, "edges_in_this_cell's_zone": ["Γ", "Γ"], "gap_eV": 1.504, "least_direct_gap_eV": 1.504, "vacuum_rise_from_far_to_facing_side_eV": -1.433, "before_relaxing": {"symbols": ["Se", "In", "Se", "In", "Se"], "cell": [[4.0348, 0.0, 0.0], [-2.0174, 3.494239, 0.0], [0.0, 0.0, 20.217328]], "positions": [[0.0, 0.0, 7.0], [0.0, 2.329493, 8.199109], [0.0, 2.329493, 10.819109], [2.0174, 1.164746, 12.018218], [0.0, 0.0, 13.217328]]}, "relaxed": {"symbols": ["Se", "In", "Se", "In", "Se"], "cell": [[4.032916, 0.0, 0.0], [-2.016458, 3.492607, 0.0], [0.0, 0.0, 20.744168]], "positions": [[0.0, 0.0, 7.0], [-0.0, 2.328405, 8.237844], [-0.0, 2.328405, 10.748834], [2.016458, 1.164202, 12.42927], [0.0, 0.0, 13.744168]]}}, "alignment": "type I, with both carriers lowest in In₂Se₃-tet", "barriers_from_first_into_second_eV": {"electron": -0.622, "hole": -0.857}, "stack": {"principal_strains": [[0.0166, 0.0166], [-0.0158, -0.0158]], "spacing_A": 3.527, "rigid_binding_meV_per_A2": 11.91, "rise_of_second_sheet_by_the_dipole_eV": 0.026, "before_relaxing": {"symbols": ["Se", "Ga", "Ga", "Se", "Se", "Ga", "Ga", "Se", "Se", "Ga", "Ga", "Se", "Se", "Ga", "Ga", "Se", "Se", "Ga", "Ga", "Se", "Se", "Ga", "Ga", "Se", "Se", "Ga", "Ga", "Se", "Se", "Ga", "Ga", "Se", "Se", "Ga", "Ga", "Se", "Se", "Ga", "Ga", "Se", "Se", "Ga", "Ga", "Se", "Se", "Ga", "Ga", "Se", "Se", "Ga", "Ga", "Se", "Se", "In", "Se", "In", "Se", "Se", "In", "Se", "In", "Se", "Se", "In", "Se", "In", "Se", "Se", "In", "Se", "In", "Se", "Se", "In", "Se", "In", "Se", "Se", "In", "Se", "In", "Se", "Se", "In", "Se", "In", "Se", "Se", "In", "Se", "In", "Se", "Se", "In", "Se", "In", "Se", "Se", "In", "Se", "In", "Se", "Se", "In", "Se", "In", "Se", "Se", "In", "Se", "In", "Se"], "cell": [[13.749281, 0.0, 0.0], [-6.87464, 11.907226, 0.0], [0.0, 0.0, 28.78029]], "positions": [[-1.586455, 9.464718, 7.0], [-3.17291, 10.991286, 8.164081], [-3.17291, 10.991286, 10.596041], [-1.586455, 9.464718, 11.760122], [2.115275, 8.548778, 7.0], [0.528819, 10.075345, 8.164081], [0.528819, 10.075345, 10.596041], [2.115275, 8.548778, 11.760122], [5.817004, 7.632837, 7.0], [4.230549, 9.159405, 8.164081], [4.230549, 9.159405, 10.596041], [5.817004, 7.632837, 11.760122], [9.518734, 6.716897, 7.0], [7.932278, 8.243464, 8.164081], [7.932278, 8.243464, 10.596041], [9.518734, 6.716897, 11.760122], [-0.528818, 5.800956, 7.0], [-2.115274, 7.327524, 8.164081], [-2.115274, 7.327524, 10.596041], [-0.528818, 5.800956, 11.760122], [3.172911, 4.885016, 7.0], [1.586456, 6.411583, 8.164081], [1.586456, 6.411583, 10.596041], [3.172911, 4.885016, 11.760122], [6.874641, 3.969075, 7.0], [5.288185, 5.495643, 8.164081], [5.288185, 5.495643, 10.596041], [6.874641, 3.969075, 11.760122], [10.57637, 3.053135, 7.0], [8.989915, 4.579702, 8.164081], [8.989915, 4.579702, 10.596041], [10.57637, 3.053135, 11.760122], [0.528819, 2.137194, 7.0], [-1.057637, 3.663762, 8.164081], [-1.057637, 3.663762, 10.596041], [0.528819, 2.137194, 11.760122], [4.230548, 1.221254, 7.0], [2.644093, 2.747821, 8.164081], [2.644093, 2.747821, 10.596041], [4.230548, 1.221254, 11.760122], [7.932278, 0.305313, 7.0], [6.345822, 1.831881, 8.164081], [6.345822, 1.831881, 10.596041], [7.932278, 0.305313, 11.760122], [4.759367, 11.296599, 7.0], [10.047552, 0.91594, 8.164081], [10.047552, 0.91594, 10.596041], [4.759367, 11.296599, 11.760122], [-5.288185, 10.380659, 7.0], [0.0, 0.0, 8.164081], [0.0, 0.0, 10.596041], [-5.288185, 10.380659, 11.760122], [3.747321, 10.092689, 15.036122], [4.893094, 8.108151, 16.273966], [4.893094, 8.108151, 18.784956], [2.601547, 8.108151, 20.465392], [3.747321, 10.092689, 21.78029], [7.184641, 8.108151, 15.036122], [8.330415, 6.123613, 16.273966], [8.330415, 6.123613, 18.784956], [6.038867, 6.123613, 20.465392], [7.184641, 8.108151, 21.78029], [-3.12732, 10.092689, 15.036122], [-1.981546, 8.108151, 16.273966], [-1.981546, 8.108151, 18.784956], [-4.273093, 8.108151, 20.465392], [-3.12732, 10.092689, 21.78029], [0.31, 8.108151, 15.036122], [1.455774, 6.123613, 16.273966], [1.455774, 6.123613, 18.784956], [-0.835773, 6.123613, 20.465392], [0.31, 8.108151, 21.78029], [3.747321, 6.123613, 15.036122], [4.893094, 4.139075, 16.273966], [4.893094, 4.139075, 18.784956], [2.601547, 4.139076, 20.465392], [3.747321, 6.123613, 21.78029], [7.184641, 4.139075, 15.036122], [8.330414, 2.154537, 16.273966], [8.330414, 2.154537, 18.784956], [6.038867, 2.154538, 20.465392], [7.184641, 4.139075, 21.78029], [10.621961, 2.154538, 15.036122], [11.767735, 0.17, 16.273966], [11.767735, 0.17, 18.784956], [9.476187, 0.17, 20.465392], [10.621961, 2.154538, 21.78029], [-3.12732, 6.123613, 15.036122], [-1.981546, 4.139075, 16.273966], [-1.981546, 4.139075, 18.784956], [9.476188, 4.139076, 20.465392], [-3.12732, 6.123613, 21.78029], [0.31, 4.139075, 15.036122], [1.455774, 2.154537, 16.273966], [1.455774, 2.154537, 18.784956], [-0.835773, 2.154538, 20.465392], [0.31, 4.139075, 21.78029], [3.74732, 2.154538, 15.036122], [4.893094, 0.17, 16.273966], [4.893094, 0.17, 18.784956], [2.601547, 0.17, 20.465392], [3.74732, 2.154538, 21.78029], [7.184641, 0.17, 15.036122], [1.455774, 10.092688, 16.273966], [1.455774, 10.092688, 18.784956], [-0.835773, 10.092689, 20.465392], [7.184641, 0.17, 21.78029], [0.31, 0.17, 15.036122], [-5.418866, 10.092688, 16.273966], [-5.418866, 10.092688, 18.784956], [6.038868, 10.092689, 20.465392], [0.31, 0.17, 21.78029]]}, "relaxed": {"symbols": ["Se", "Ga", "Ga", "Se", "Se", "Ga", "Ga", "Se", "Se", "Ga", "Ga", "Se", "Se", "Ga", "Ga", "Se", "Se", "Ga", "Ga", "Se", "Se", "Ga", "Ga", "Se", "Se", "Ga", "Ga", "Se", "Se", "Ga", "Ga", "Se", "Se", "Ga", "Ga", "Se", "Se", "Ga", "Ga", "Se", "Se", "Ga", "Ga", "Se", "Se", "Ga", "Ga", "Se", "Se", "Ga", "Ga", "Se", "Se", "In", "Se", "In", "Se", "Se", "In", "Se", "In", "Se", "Se", "In", "Se", "In", "Se", "Se", "In", "Se", "In", "Se", "Se", "In", "Se", "In", "Se", "Se", "In", "Se", "In", "Se", "Se", "In", "Se", "In", "Se", "Se", "In", "Se", "In", "Se", "Se", "In", "Se", "In", "Se", "Se", "In", "Se", "In", "Se", "Se", "In", "Se", "In", "Se", "Se", "In", "Se", "In", "Se"], "cell": [[13.749281, 0.0, 0.0], [-6.87464, 11.907226, 0.0], [0.0, 0.0, 29.053497]], "positions": [[-1.588415, 9.466696, 7.011905], [-3.18399, 10.993204, 8.139229], [-3.180625, 10.985719, 10.573572], [-1.582455, 9.46541, 11.709355], [2.120232, 8.54876, 7.012414], [0.535113, 10.084363, 8.137321], [0.53635, 10.07652, 10.570108], [2.122209, 8.549067, 11.712421], [5.816919, 7.632872, 7.002514], [4.239928, 9.167127, 8.14013], [4.235545, 9.16633, 10.576521], [5.808374, 7.628795, 11.710962], [9.511176, 6.718727, 7.003205], [7.927428, 8.251766, 8.139465], [7.925759, 8.250447, 10.575514], [9.503508, 6.721387, 11.705926], [-0.529572, 5.797705, 7.012462], [-2.127146, 7.32712, 8.138504], [-2.122683, 7.32801, 10.573556], [-0.532316, 5.801694, 11.713955], [3.175298, 4.877272, 7.004022], [1.592565, 6.401625, 8.138914], [1.588335, 6.403558, 10.575166], [3.171599, 4.869956, 11.710135], [6.873714, 3.968849, 7.00124], [5.290258, 5.494854, 8.135977], [5.281886, 5.496529, 10.567476], [6.868974, 3.964639, 11.681075], [10.577403, 3.053965, 7.002836], [8.986972, 4.579117, 8.134597], [8.988299, 4.585365, 10.56355], [10.574688, 3.064897, 11.693818], [0.528755, 2.132667, 7.000615], [-1.054337, 3.652802, 8.139231], [-1.050122, 3.660192, 10.574058], [0.530122, 2.134826, 11.721869], [4.229857, 1.219479, 7.002339], [2.639437, 2.739064, 8.138897], [2.640333, 2.740153, 10.574333], [4.237499, 1.209187, 11.699156], [7.938164, 0.310339, 7.00327], [6.345318, 1.833548, 8.13369], [6.34547, 1.827505, 10.560566], [7.946306, 0.312101, 11.689373], [4.764603, 11.297659, 7.000011], [10.058584, 0.915483, 8.136741], [10.059838, 0.916936, 10.568238], [4.766085, 11.304117, 11.71872], [-5.291558, 10.382393, 7.0], [0.00099, -0.000458, 8.141615], [0.00258, 0.000298, 10.580941], [-5.29002, 10.379525, 11.723742], [3.743975, 10.089822, 15.228763], [4.896857, 8.110165, 16.50678], [4.894217, 8.110059, 19.01287], [2.601143, 8.109203, 20.711523], [3.74635, 10.092875, 22.053075], [7.192863, 8.110737, 15.230713], [8.338339, 6.130789, 16.512712], [8.332052, 6.125991, 19.017289], [6.038125, 6.124461, 20.711775], [7.183522, 8.108473, 22.053463], [-3.131595, 10.095668, 15.227397], [-1.978565, 8.110647, 16.504491], [-1.982319, 8.109323, 19.011071], [-4.274303, 8.108506, 20.711547], [-3.128057, 10.09203, 22.053289], [0.306278, 8.1078, 15.221295], [1.454773, 6.124978, 16.50236], [1.4554, 6.124449, 19.009659], [-0.836494, 6.123767, 20.711422], [0.309228, 8.107865, 22.052297], [3.752292, 6.131997, 15.230507], [4.889112, 4.144456, 16.513327], [4.892045, 4.141574, 19.017606], [2.601147, 4.13899, 20.711557], [3.746052, 6.124094, 22.052602], [7.189819, 4.141808, 15.258695], [8.33242, 2.151733, 16.517006], [8.329971, 2.153783, 19.02071], [6.038075, 2.154456, 20.71253], [7.183735, 4.139404, 22.053331], [10.621421, 2.143522, 15.244739], [11.771542, 0.163731, 16.509038], [11.768315, 0.167681, 19.014424], [9.475832, 0.170696, 20.711831], [10.621912, 2.154764, 22.053187], [-3.1197, 6.117877, 15.233806], [-1.975721, 4.13828, 16.508194], [-1.980687, 4.137693, 19.013781], [9.475512, 4.139386, 20.712217], [-3.127591, 6.123647, 22.052957], [0.312197, 4.137999, 15.223996], [1.450197, 2.155241, 16.506922], [1.453762, 2.154868, 19.013045], [-0.835861, 2.154289, 20.711117], [0.309653, 4.139408, 22.052533], [3.743544, 2.164334, 15.240359], [4.885527, 0.169966, 16.511351], [4.889028, 0.171403, 19.016479], [2.600898, 0.169685, 20.711088], [3.746391, 2.154505, 22.05333], [7.173499, 0.169675, 15.248489], [1.455688, 10.086387, 16.5069], [1.454456, 10.092325, 19.013172], [-0.836706, 10.092938, 20.711627], [7.183846, 0.169485, 22.053129], [0.308889, 0.169, 15.224703], [-5.417583, 10.095498, 16.506968], [-5.419499, 10.094302, 19.013166], [6.038526, 10.093426, 20.710986], [0.309734, 0.170149, 22.053497]]}}, "run_times": ["r²SCAN+rVV10 relaxation of a free sheet in VASP, on 9×9 k-points (4 atoms): 320 s on 16 vCPUs (AMD EPYC).", "r²SCAN and HSE06 bands of a free sheet in VASP, on 12×12 k-points, 2 runs (4 to 5 atoms): 232 to 525 s each on 16 vCPUs (AMD EPYC, Intel Xeon).", "r²SCAN bands of a free sheet with spin–orbit coupling in VASP, on 24×24 k-points, 2 runs (4 to 5 atoms): 278 to 746 s each on 16 vCPUs (AMD EPYC).", "r²SCAN+rVV10 relaxation of a free sheet in VASP, on 8×8 k-points (5 atoms): 721 s on 16 vCPUs (AMD EPYC).", "r²SCAN+rVV10 search for the stack's spacing in VASP, on 2×2 k-points (112 atoms): 10,728 s on 60 vCPUs (Intel Xeon).", "r²SCAN+rVV10 relaxation of the stack in VASP, on 2×2 k-points (112 atoms): 11,421 s on 60 vCPUs (Intel Xeon).", "r²SCAN+rVV10 energy and dipole of the stack in VASP, on 2×2 k-points (112 atoms): 2,912 s on 60 vCPUs (Intel Xeon).", "r²SCAN+rVV10 energy and dipole of the stack's lower sheet in VASP, on 2×2 k-points (52 atoms): 2,072 s on 60 vCPUs (Intel Xeon).", "r²SCAN+rVV10 energy and dipole of the stack's upper sheet in VASP, on 2×2 k-points (60 atoms): 823 s on 60 vCPUs (Intel Xeon)."]}